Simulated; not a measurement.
{"formula": "PtSi", "space_group": "Pnma", "property": "dilute substitutional solute", "of": {"solute": "Co"}, "method": {"name": "r²SCAN supercell, relaxed in a fixed cell and corrected for its strain", "program": "dft", "known_error": "In pure non-magnetic metals, plain r²SCAN missed 22 measured heats of solution by 0.13 eV on average and up to 0.5, 32 changes of volume by 0.6 Å³ and up to 3.8, with transition metals' the worst, and 18 bindings with a vacancy by 0.07 eV and up to 0.2, and all three heats at saturation were 0.3 to 0.7 eV too high; no compound was checked."}, "notes": ["One atom of Co took the place of one of Pt or Si in a supercell of 64 atoms that repeats every 10.9 Å, and the atoms were relaxed in the fixed cell. Each of two unlike sites was calculated.", "No site between the atoms was calculated. Each relaxation kept its starting symmetry, so a lower form with less would have been missed. Zero-point motion and the entropy of vibrations are left out.", "The values leave out spin–orbit coupling."], "values": {"replaces": "Pt", "heat_of_solution_from_its_element_eV": -0.99, "chemical_potential_of_the_replaced_atom_for_that_heat_from_its_element_eV": -1.38, "heat_of_solution_at_saturation_eV": -0.03, "change_of_volume_Å3_per_solute_atom": -6.9}, "structure": {"cell": {"a": 5.616, "b": 3.61, "c": 5.95}, "sites": [["Pt", "4c", 0.0069, 0.25, 0.1938], ["Si", "4c", 0.3223, 0.25, 0.9176]], "relaxed_in": "r²SCAN", "starting_structure": "a measured one from the Crystallography Open Database"}, "ground_state": {"method": "r²SCAN", "program": "dft", "energy_above_hull_meV_per_atom": 0, "magnetic_order": "none"}, "notes_on_the_results": {"notes": ["Its heat of solution on Pt is −0.99 eV, counted from ferromagnetic fcc Co (space group Fm-3m, lower in r²SCAN than its usual form), so dissolving it gives off heat. That is for the growth of the host that favours the solute most, with a chemical potential, counted from the element at 0 K, of −1.38 eV for Pt, in equilibrium with elemental Si. It would be 0.22 eV on Si, in the growth that favours each. At saturation the heat on Pt is −0.03 eV, with chemical potentials, counted from the elements at 0 K, of −0.52 eV for Co and −0.94 eV for Pt, in equilibrium with solid CoSi from the Materials Project. With little or no cost even then, it may dissolve far beyond the dilute limit, or form a compound that isn't listed. r²SCAN puts the magnetic metal Co too low in energy beside many of its compounds, so a heat that is counted from it may be some tenths of an eV too high, above all where the solute loses its moment.", "Relaxing moves the nearest atoms: 6 Si by 0.11 Å inwards on average; 2 Pt by 0.05 Å inwards on average. By the cell's stress and the host's bulk modulus, each atom of Co would shrink the crystal by 6.9 Å³, or 46% of a mean atom's volume. For the fixed cell's strain, 0.02 eV has been taken off its energy there. The Co has next to no moment."]}, "run_times": {"this_property": ["Choice of a supercell: 3 s on 16 vCPUs (Intel Xeon).", "r²SCAN single point, 3 runs (8 atoms, 1,152 k-points): 19 to 21 s each on 4 vCPUs (AMD EPYC), summing to 59 s.", "r²SCAN single point, 4 runs (64 atoms): from 68 s (16 k-points, spin-polarised) to 9.6 min (144 k-points, spin-polarised) on 16 vCPUs (AMD EPYC), summing to 15 min.", "r²SCAN relaxation in a fixed cell, 5 runs (64 atoms, 16 k-points): from 29 s (4 steps) to 2.2 min (spin-polarised, 5 steps) on 16 vCPUs (AMD EPYC), summing to 5.4 min.", "Together these used 5.5 vCPU-hours.", "Its runs, timed or not, include those on the perfect crystal, but not any shared ones behind its elements' energies and its competing phases."]}}